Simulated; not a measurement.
{"formula": "Ag2Mn(BO3)2", "space_group": "R-3", "property": "altermagnetism and spin splitting", "method": {"name": "r²SCAN+U (U = 1.7 eV on Mn)", "program": "dft", "known_error": "Its classing of a given order agreed with a second analysis for all 137 antiferromagnets in our tests, so it is as sure as the calculated order and structure."}, "notes": ["The remaining notes are on the crystal's structure and ground state.", "In our tests on oxides, the gap in r²SCAN with a U missed measured ones by 0.5 eV on average, and was about as often too wide as too narrow.", "r²SCAN+U can choose the wrong magnetic order, or give one to a crystal that really has none."], "structure": {"cell": {"a": 4.819, "c": 17.269}, "sites": [["Ag", "6c", 0, 0, 0.1908], ["Mn", "3a", 0, 0, 0], ["B", "6c", 0, 0, 0.3938], ["O", "18f", 0.0221, 0.4165, 0.2689]], "relaxed_in": "r²SCAN+U (U = 1.7 eV on Mn)", "starting_structure": "a calculated one from the Open Quantum Materials Database"}, "values": {"is_altermagnet": false, "largest_spin_moment_within_a_sphere_μB": 2.7}, "ground_state": {"method": "r²SCAN+U", "program": "dft", "energy_above_hull_meV_per_atom": 45, "magnetic_order": "antiferromagnetic"}, "notes_on_the_results": {"notes": ["In the calculated order, spins are parallel out to 4.82 Å, and opposed in all of the Mn–Mn pairs at 6.39 Å and in all at 8.01 Å. The real crystal's pattern can be another.", "It isn't an altermagnet, since a translation takes one spin's atoms to the other's, which makes the two spins' bands the same at every k-point. None of the orders that were searched is one.", "The remaining notes are on the crystal's structure and ground state.", "The crystal's relaxation began in space group P-1 with 11 atoms in the primitive cell, and ended within 0.03 Å of the higher symmetry of space group R-3."]}}